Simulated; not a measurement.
{"formula": "NbNiGe2", "space_group": "P4/nmm", "property": "Bader charges", "method": {"name": "r²SCAN, with Bader's analysis of the density", "program": "our DFT code", "known_error": "In our tests on over 100 crystals, our DFT code's and VASP's mean charges of an element differed by 0.01 e in the median, and by about 0.3 e at most, in perchlorates, where our DFT code's match a calculation with all the electrons."}, "notes": ["Sites are numbered by element in the order of the structure's list, and are given only where an element's atoms differ by 0.05 e or more.", "A Bader charge is not an oxidation state: in a salt it's usually smaller, and in an alloy it also counts how the atoms share the space.", "Our own script averages the atoms' charges, and gives any maximum of the density on a bond between two like atoms of a non-metal or metalloid to those atoms.", "Electrons between the atoms, as in an electride, count as an atom's unless the density has a maximum there.", "The remaining notes are on the crystal's structure and ground state.", "r²SCAN can give a metal moments that are too large, or that the real one lacks, and can choose the wrong order."], "caution": "The crystal's structure or ground state is in some doubt; see the notes after the results.", "values": {"mean_charges_e": {"Nb": 1.11, "Ni": -0.21, "Ge": -0.45}, "charges_of_unlike_sites_e": {"Ge1": -0.41, "Ge2": -0.49}, "mean_basin_volumes_Å3": {"Nb": 14.4, "Ni": 11.8, "Ge": 16.6}}, "structure": {"origin_choice": 2, "cell": {"a": 3.66, "c": 8.854}, "sites": [["Nb", "2c", 0.25, 0.25, 0.2686], ["Ni", "2a", 0.75, 0.25, 0], ["Ge", "2b", 0.75, 0.25, 0.5], ["Ge", "2c", 0.25, 0.25, 0.8304]], "relaxed_in": "r²SCAN", "starting_structure": "a calculated one from the Open Quantum Materials Database"}, "ground_state": {"method": "r²SCAN", "program": "our DFT code", "energy_above_hull_meV_per_atom": 23, "magnetic_order": "antiferromagnetic", "kind_of_order_is_decided_in_this_method": false}, "notes_on_the_results": {"notes": ["The remaining notes are on the crystal's structure and ground state.", "The magnetic order is undecided, since the lowest states are too close to rank with confidence."]}, "run_times": {"this_property": ["Our DFT code, r²SCAN single point with Bader charges (16 atoms, 392 k-points, spin-polarised): 83 s on 16 vCPUs (AMD EPYC)."]}}